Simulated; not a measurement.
{"property": "adsorption energy", "adsorbate": "tmeda", "adsorbate_name": "tetramethylethylenediamine", "adsorbate_formula": "C6H16N2", "surface": "bare Cu(111)", "series": ["Adsorption of tmeda on the metals, nitrides and oxides that meet in selective deposition, changing the surface"], "definition": "The energy of the slab with one adsorbate, less those of the relaxed clean slab and the free adsorbate, so that a negative one means binding. It has no zero-point, thermal or spin–orbit term.", "method": "Plane-wave PAW DFT, with a dipole correction and Gaussian smearing of 0.2 eV, extrapolated to none. r²SCAN+rVV10 relaxed the slabs at a cutoff of 570 eV with a shifted 2×2 mesh, and their energies are single points with a shifted 3×3 mesh. rev-vdW-DF2 and vdW-DF2 each relaxed the lowest structure and its references again, with no search of its own (so a looser form may be lower in it) and with the slab scaled to its own lattice, at 510 eV (570 for vdW-DF2). The free adsorbate is in a box, at Γ with 0.01 eV of smearing, relaxed from a conformer that the learned potential OrbMol chose. The DFT code's cutoffs are the middle of a smooth edge, and its single points have its search for lower electronic states. The slab's runs have no spin.", "slab": "The slab was cut from the bulk crystal, with 4 atomic layers. The lowest 2 are held at the bulk's places. Its pattern was then repeated in a wider cell. Its cell has 108 Cu, and one adsorbate on one side, which is 0.67 per nm².", "search": "The learned potential PET-MAD with D3 and another learned potential proposed poses from 240 starts and 48 further moves. DFT took a few steps in 10 trials, and went on to relax 3. The search was for the whole molecule, and didn't look for its reactions, whose products may lie much lower. Starts were put in contact, so a barrier may lie between the gas and a structure here.", "known_errors": "Against 16 measured energies of NH₃ and small organic molecules on Cu, Ag, Au and Pt, r²SCAN+rVV10 failed our check. It missed them by 0.22 eV on average (31% of their mean), always binding too strongly, and changes between like cases by 0.22 eV (42%). The other methods' errors in the energies were 11% in rev-vdW-DF2, 34% in vdW-DF2 and 55% in RPBE (4 cases). Against the RPA on its own structures, on Cu, Ru, Mo and TiN, r²SCAN+rVV10 bound molecules more strongly by 0.42 eV on average (44%, in 38 cases), and atoms and radicals by 0.45 eV (12%, in 17). rev-vdW-DF2 did so by 21% and 13%. In 70 random cases, two searches that were at least as thorough as this one differed by over 0.05 eV in five (by up to 1.2 eV, or about 50%), and in a sixth only one of them found a minimum with the molecule whole. So a lower structure is missed in a few per cent or more. In 25 cases, 1.3 to 2 times the area moved the energy by 0.02 eV on average (1%), and 0.19 at most. On ten metallic faces two more held layers moved CO's and O's energies by 0.06 eV on average (2%), and by 0.13 at most.", "adsorption_energy_eV": {"r²SCAN+rVV10": -1.6, "rev-vdW-DF2": -1.23, "vdW-DF2": -0.81}, "agreement": "The 3 functionals agree on the sign. They span 0.79 eV, or 49% of r²SCAN+rVV10's value.", "log10_of_the_desorption_rate_per_s": {"about": "Only an estimate, which takes the binding energy for the barrier. Its prefactor of 1e16 per second is assumed, and could be off by two or three powers of ten. Each 0.1 eV of error in the energy is about another, and r²SCAN+rVV10 mostly binds too strongly, so the true rate is probably higher, and may lie outside the range. A reaction may come first.", "150 °C": {"r²SCAN+rVV10": -3, "range_over_the_functionals": [-3, 6]}, "300 °C": {"r²SCAN+rVV10": 2, "range_over_the_functionals": [2, 9]}}, "in_r²SCAN+rVV10": {"geometry": {"about": "A bond here is a distance within 0.4 Å of the sum of two covalent radii, or 0.3 Å with H.", "binding": "2 of its N are each bonded to 1 Cu of the surface.", "bonds_to_the_surface": {"adsorbate N (which had bonds to 3 C) to surface Cu": {"ang": [2.27, 2.28], "bond_index_ICOBI": [0.14, 0.14]}}, "height_of_its_lowest_N_over_the_outermost_Cu_ang": 2.45, "its_most_changed_bonds_free_and_adsorbed_ang": {"C–N": [[1.457, 1.483], [1.457, 1.483], [1.451, 1.473], [1.451, 1.472]]}, "largest_move_in_the_slab_but_for_H_ang": {"Cu": 0.21}, "shortest_distance_to_its_periodic_images_ang": 5.88}, "parts_of_the_energy_eV": {"straining_the_slab": 0.23, "straining_the_adsorbate": 0.27, "between_its_periodic_images_without_the_slab": 0.0, "joining_the_two_in_those_shapes": -2.1}, "rVV10's_term_within_the_whole_eV": -0.77, "bader_charges_e": {"net_on_the_adsorbate's_atoms": 0.07, "at_its_closest_bonds_before_and_after": {"adsorbate N (which had bonds to 3 C)": [-1.03, -1.01], "surface Cu": [-0.03, 0.14]}}, "dipole_of_the_free_adsorbate_debye": 0.77, "work_function_clean_and_covered_eV": [4.94, 3.63], "d_band_centre_of_the_clean_site_from_the_fermi_level_eV": {"Cu": -2.6}, "other_relaxed_structures": [{"binding": "1 of its N is bonded to 1 Cu of the surface; 1 of its H is bonded to 1 Cu of the surface.", "closest_bonds": ["adsorbate N (which had bonds to 3 C) to surface Cu, 2.27 Å", "adsorbate H (which had bonds to 1 C) to surface Cu, 1.91 Å"], "energy_from_the_same_zero_eV": -1.45}, {"binding": "Its H is near enough to the surface's Cu for a long or partial bond.", "closest_bonds": ["adsorbate H (which had bonds to 1 C) to surface Cu, 2.01 Å"], "energy_from_the_same_zero_eV": -1.06}], "structure": {"about": "In Å, from the slab's nearest atom, with z along the outward normal.", "cell_ang": [[13.081, 0.0, 0.0], [-6.541, 11.329, 0.0], [0.0, 0.0, 30.0]], "adsorbate": ["C 3.60 -1.12 2.95", "N 2.21 -0.89 2.53", "C 1.36 -1.88 3.21", "C 1.86 0.50 2.91", "C 0.37 0.81 2.90", "N 0.03 2.20 2.53", "C 0.88 3.19 3.21", "C -1.36 2.43 2.95", "H 3.93 -2.11 2.62", "H 4.26 -0.37 2.50", "H 3.68 -1.05 4.05", "H 0.33 -1.80 2.87", "H 1.72 -2.88 2.95", "H 1.40 -1.75 4.30", "H 2.40 1.16 2.20", "H 2.28 0.71 3.90", "H -0.16 0.15 2.20", "H -0.04 0.60 3.90", "H 0.52 4.19 2.96", "H 0.84 3.06 4.30", "H 1.91 3.11 2.87", "H -2.02 1.68 2.50", "H -1.69 3.42 2.63", "H -1.45 2.36 4.05"], "nearest_atoms_of_the_slab": ["Cu 0.00 0.00 0.00", "Cu 2.25 1.32 0.00", "Cu 2.19 -1.21 0.28", "Cu 0.05 2.53 0.27", "Cu -2.18 1.28 0.03", "Cu 4.42 0.05 0.03", "Cu 4.40 -2.50 0.05", "Cu -2.16 3.82 0.05", "Cu 0.01 -2.51 0.06", "Cu 2.23 3.83 0.05", "Cu 2.21 -3.75 0.06", "Cu 0.03 5.08 0.07", "Cu -2.17 -1.24 0.06", "Cu 4.41 2.56 0.06", "Cu 6.58 -1.23 0.06", "Cu -4.34 2.55 0.06", "Cu -4.34 0.03 0.07", "Cu 6.58 1.29 0.07", "Cu 4.39 -5.01 0.07"]}}, "as_the_other_functionals_relaxed_it": {"rev-vdW-DF2": {"lattice_longer_by_percent": 1.3, "bond_from_its_N_to_Cu_ang": 2.34}, "vdW-DF2": {"lattice_longer_by_percent": 5.4, "binding": "Its N is near enough to the surface's Cu for a long or partial bond.", "distance_from_its_N_to_Cu_ang": 2.7}}, "orbital_levels_from_the_vacuum_eV": {"about": "An empty level within 1.2 eV of the vacuum is left out.", "r²SCAN+rVV10": {"free_adsorbate": {"highest_filled": -5.05}}}, "runs_below": "They are those on the slab with its adsorbate, and any that ran out of memory. The references' had like inputs, and are left out with their warnings. The first steps were stopped after six on purpose, which the DFT code can call a failure.", "run_times": ["run in the DFT code that needed more memory, 2 runs: 49 to 181 s each on 8 vCPUs (AMD EPYC).", "relaxations with a learned potential, and not DFT (132 atoms): 28 s on one shared H100.", "search for poses with the learned potential PET-MAD-S 1.6.0 and D3 (132 atoms): 1,250 s on 16 vCPUs (Intel Xeon).", "r²SCAN+rVV10 first steps from several poses in the DFT code, 3 runs (132 atoms): 1,844 to 3,260 s each on 8 vCPUs (AMD EPYC, Intel Xeon).", "r²SCAN+rVV10 relaxation, 3 runs (132 atoms): 184 to 1,837 s each on 8 vCPUs (AMD EPYC).", "r²SCAN+rVV10 single point, 3 runs (132 atoms): 583 to 1,135 s each on 16 vCPUs (AMD EPYC).", "rev-vdW-DF2 relaxation (132 atoms): 457 s on 8 vCPUs (AMD EPYC).", "rev-vdW-DF2 single point (132 atoms): 205 s on 16 vCPUs (AMD EPYC).", "vdW-DF2 relaxation (132 atoms): 498 s on 16 vCPUs (AMD EPYC).", "vdW-DF2 single point (132 atoms): 85 s on 32 vCPUs (AMD EPYC)."]}